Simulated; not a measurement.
{"formula": "SrFeIrAs2", "space_group": "I-4m2", "property": "altermagnetism and spin splitting", "method": {"name": "r²SCAN", "program": "dft", "known_error": "Its classing of a given order agreed with a second analysis for all 137 antiferromagnets in our tests, so it is as sure as the calculated order and structure."}, "notes": ["In the calculated order, spins are opposed in all of the Fe–Fe pairs at 4.03 Å and in none at 5.70 Å. The real crystal's pattern can be another.", "The values leave out spin–orbit coupling.", "The remaining notes are on the crystal's structure and ground state.", "r²SCAN puts the magnetic metals Cr, Fe and Co too low in energy beside many of their compounds, so one that has been made can seem unstable, most of all where that element is among its competing phases.", "r²SCAN can give a metal moments that are too large, or that the real one lacks, and can choose the wrong order."], "structure": {"cell": {"a": 4.028, "c": 12.27}, "sites": [["Sr", "2a", 0, 0, 0], ["Fe", "2c", 0, 0.5, 0.25], ["Ir", "2d", 0, 0.5, 0.75], ["As", "4e", 0, 0, 0.3631]], "relaxed_in": "r²SCAN", "starting_structure": "a calculated one from the Open Quantum Materials Database"}, "values": {"is_altermagnet": false, "largest_spin_moment_within_a_sphere_μB": 2.85}, "ground_state": {"method": "r²SCAN", "program": "dft", "energy_above_hull_meV_per_atom": 108, "magnetic_order": "antiferromagnetic"}, "notes_on_the_results": {"notes": ["It isn't an altermagnet, since a translation takes one spin's atoms to the other's, which makes the two spins' bands the same at every k-point. None of the orders that were searched is one."]}}